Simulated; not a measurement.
{"formula": "FeO", "space_group": "C2/m", "property": "surface energy and band edges", "of": {"face": "(1 1 1)", "termination": "FeO, with FeO at 1.55 Å beneath it as cut"}, "method": {"name": "r²SCAN+U (U = 2.5 eV on Fe) on a slab, with HSE06 for the band edges that are marked so", "program": "dft", "known_error": "Magnets with a gap are untested, and on ten faces of other crystals ionisation energies were on average 0.8 eV too low in r²SCAN and 0.4 eV off in HSE06, and up to 1.7 and 1.1 too low. No slab in those tests had a U."}, "notes": ["The slab was started in the crystal's magnetic order, and no other was tried at the face.", "The band edges are the crystal's own, and leave out the face's states in the gap.", "The moments are sizes, for each element's outermost atoms, however deep those lie. Each is within a sphere whose radius is about 0.4 of its atom's shortest bond, so a change in that bond at the face changes the value by that alone.", "The cut breaks 30.3 Fe–O (2.14 to 2.23 Å) bonds per nm², for the two new faces together.", "The slab is bare and stoichiometric. A learned potential (PET-OMat) chose its cut and starting positions, from which r²SCAN+U relaxed it, with its middle held. A reconstruction may have been missed.", "The remaining notes are on the crystal's structure and ground state.", "The crystal's structure is within 0.1 Å of space group Immm.", "A real form can lie above another if it is made at high pressure or temperature. DFT can also misrank two forms, as r²SCAN puts rutile above anatase, and hcp Co above bcc.", "In our tests on oxides, the gap in r²SCAN with a U missed measured ones by 0.5 eV on average, and was about as often too wide as too narrow.", "r²SCAN+U can choose the wrong magnetic order, or give one to a crystal that really has none.", "With a U, an order of the d orbitals can distort a crystal far more than it really does."], "caution": "Some of these results are doubtful; see the notes after them.", "structure": {"cell": {"a": 5.33, "b": 3.096, "c": 2.956, "beta": 123.14}, "sites": [["Fe", "2a", 0, 0, 0], ["O", "2d", 0, 0.5, 0.5]], "relaxed_in": "r²SCAN+U (U = 2.5 eV on Fe)", "starting_structure": "a measured one from the Crystallography Open Database", "slab": {"atoms": 44, "thickness_A": 17.0, "surface_cell": {"a": 3.08, "b": 8.56, "gamma": 87.9}}}, "values": {"surface_energy_J_per_m2": 1.52, "ionisation_energy_eV": 4.03, "electron_affinity_eV": 2.5, "gap_at_face_eV": 0.83, "empty_surface_states_below_conduction_bottom_eV": 0.7, "tensile_surface_stress_averaged_over_directions_N_per_m": 2.2, "outer_atoms_move_out_from_slab_middle_A": {"Fe": -0.13, "O": -0.09}, "moment_within_spheres_of_topmost_atoms_μB": {"Fe": 3.36}, "their_moment_within_spheres_in_the_crystal_μB": {"Fe": 3.45}}, "ground_state": {"method": "r²SCAN+U", "program": "dft", "energy_above_hull_meV_per_atom": 31, "magnetic_order": "antiferromagnetic", "kind_of_order_is_decided_in_this_method": false}, "notes_on_the_results": {"notes": ["In HSE06 the crystal and the slab may have their open shells in different states, so its band edges are less sure.", "In the slab's middle, the orbitals that have a U started from the crystal's own filling. Near its faces they went on from a thinner slab's, which had started from that too. The free atoms were slightly shaken. Some or all of the outer Fe ions ended in another filling than the crystal's. The outer ions' other fillings weren't searched, and one may lie lower.", "The remaining notes are on the crystal's structure and ground state.", "The crystal's relaxation began in space group R-3m with 2 atoms in the primitive cell, and didn't keep that symmetry.", "Another structure of this formula, one from the Materials Project in space group C2/c, lies 14 meV per atom below the crystal.", "The lowest calculated mixture of competing phases rests on the fitted energy of Fe, with which that metal's compounds are usually off by 0.1 eV for each of its atoms, and seldom by over 0.3. Alloys and other metal-rich compounds of Fe are left out in r²SCAN+U, and one of them might lower the mixture.", "The magnetic order is undecided, since a last start reached a state below the one that is given, and no other orders were tried there.", "The magnetic order is in doubt, since the runs that ranked the orders may have filled the orbitals differently.", "Relaxed from bonds that are long and short in turn from ion to ion, which the starting structure's symmetry forbids, the crystal reaches a state with opposed spins that lies 23 meV per Fe below the state that is given, with a gap of about 1.6 eV. That shifts atoms by up to 0.15 Å, and the gain includes any tilts or other moves that come with it. So it would distort, and the values are the undistorted crystal's."]}, "run_times": {"this_property": ["The learned potential PET-OMat, first guess at the structure, which DFT may not use (4 atoms): 10 s on 4 vCPUs (AMD EPYC).", "The learned potential PET-OMat, screening and relaxations of candidate slabs, 3 runs (at most 96 atoms): from 32 s (1 face) to 99 s (12 faces) on 16 vCPUs (AMD EPYC), summing to 2.8 min.", "r²SCAN+U relaxation in a fixed cell, 10 runs (spin-polarised): from 11 s (4 atoms, 336 k-points, 5 steps) to 9.0 min (36 atoms, 18 k-points, cell with vacuum, 18 steps) on 16 vCPUs (AMD EPYC), summing to 19 min.", "r²SCAN+U single point, 4 runs (4 atoms, spin-polarised): from 8 s (336 k-points) to 16 s (880 k-points) on 4 vCPUs (AMD EPYC), summing to 42 s.", "r²SCAN+U single point, 7 runs (spin-polarised, cell with vacuum): from 19 s (28 atoms, 12 k-points) to 99 s (44 atoms, 40 k-points) on 16 vCPUs (AMD EPYC), summing to 5.7 min.", "r²SCAN+U single point with band energies, 3 runs (spin-polarised, cell with vacuum): from 1.7 min (36 atoms, 28 k-points, bands at 38 k-points) to 2.6 min (36 atoms, 28 k-points, bands at 53 k-points) on 16 vCPUs (AMD EPYC), summing to 6.7 min.", "r²SCAN+U single point with band energies (4 atoms, 196 k-points, bands at 1 k-point, spin-polarised): 6 s on 4 vCPUs (AMD EPYC).", "HSE06 single point with band energies (4 atoms, 196 k-points, bands at 2 k-points, spin-polarised): 9 s on 16 vCPUs (AMD EPYC).", "HSE06 single point, with its SCF unconverged (28 atoms, 12 k-points, spin-polarised, cell with vacuum): 3.8 min on 16 vCPUs (AMD EPYC).", "HSE06 single point (28 atoms, 12 k-points, spin-polarised, cell with vacuum): 2.1 h on 16 vCPUs (AMD EPYC).", "Together these used 44 vCPU-hours.", "These runs were for 3 cuts of its faces together."]}}